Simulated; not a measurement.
{"formula": "Ag9GaSe6", "space_group": "P2_13", "property": "effective masses", "method": {"name": "r²SCAN without spin–orbit coupling or phonons, as the bare bands' conductivity masses, averaged over each edge's carriers at 300 K", "program": "The DFT code and BoltzTraP2 26.3.1"}, "notes": ["The distance to the next band is the least at one k-point, among the states within 0.1 eV of the edge.", "A density-of-states mass gives the effective density of states at 300 K, and can lie under the conductivity mass where a band isn't parabolic.", "The remaining notes are on the crystal's structure and ground state.", "r²SCAN puts Cu's and Ag's filled d levels too high, so such a compound's gap is typically 0.6 to 1.1 eV too narrow, and can close."], "caution": "Some of these results are doubtful; see the notes after them.", "structure": {"cell": {"a": 11.186}, "sites": [["Ag", "12b", 0.0175, 0.0224, 0.2187], ["Ag", "12b", 0.0742, 0.8833, 0.6793], ["Ag", "12b", 0.0816, 0.617, 0.7107], ["Ga", "4a", 0.7422, 0.7422, 0.7422], ["Se", "4a", 0.2243, 0.2243, 0.2243], ["Se", "4a", 0.6196, 0.6196, 0.6196], ["Se", "4a", 0.9861, 0.9861, 0.9861], ["Se", "12b", 0.115, 0.1236, 0.6501]], "relaxed_in": "r²SCAN", "starting_structure": "a measured one from the Crystallography Open Database"}, "values": {"electron_mass_mₑ": 0.09, "electron_density_of_states_mass_mₑ": 0.078, "effective_density_of_conduction_states_at_300_K_per_cm3": 5.5e+17, "conduction_bottom_at": "Γ", "distance_to_the_next_conduction_band_eV": 1.81, "hole_mass_mₑ": 2.5, "hole_density_of_states_mass_mₑ": 3.4, "effective_density_of_valence_states_at_300_K_per_cm3": 1.6e+20, "valence_top_at": "Γ", "distance_to_the_next_valence_band_eV": 0.0}, "ground_state": {"method": "r²SCAN", "program": "dft", "energy_above_hull_meV_per_atom": 0, "magnetic_order": "none"}, "notes_on_the_results": {"notes": ["The gap of these bands, 0.23 eV, is well under HSE06's, 0.66, so a light band's mass is probably too light."], "on_the_method": {"known_error": "These bands' gap is far from HSE06's, which our tests don't cover, and a light band's mass can then be off by a factor of two or more."}}, "run_times": {"this_property": ["r²SCAN single point with band energies, 9 runs (64 atoms, 3×3×3 k-mesh): from 31 s (bands at 1 k-point) to 13 min (bands at 160 k-points) on 16 vCPUs, summing to 61 min.", "BoltzTraP2, band interpolation and Boltzmann transport (64 atoms, 12 bands, 120 irreducible k-points): 3 s on 4 vCPUs (Intel Xeon).", "Together these used 16 vCPU-hours."]}}